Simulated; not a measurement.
{"formula": "Li2PbMoCl8", "space_group": "P-1", "property": "refractive index and optical absorption", "method": {"name": "r²SCAN+U+rVV10 by independent particles, moved to HSE06's gap, without excitons, local fields, phonons or spin–orbit coupling", "program": "dft", "known_error": "We have no test on magnets, and in our tests on 54 other crystals with direct gaps over 1.2 eV, it missed the refractive index measured below the gap by 3% on average."}, "notes": ["In a magnet one shift for all transitions is crude, and those within an ion's own shell, which colour many such crystals, are missing. With Pb, spin–orbit coupling could lower the edge by anything from almost nothing to about 1.2 eV, and no value from this spectrum is corrected for that. If p, d or f levels of Pb form a band edge, spin–orbit coupling mixes them, which can brighten a weak or forbidden transition, though not one that parity forbids, and can shrink the spread between polarisations.", "Spin–orbit coupling, which is left out, may change the gap and this spectrum.", "The onsets share the error of HSE06's gap. In our one test on a magnet of a 4d or 5d metal HSE06's gap was about 2 eV wider than the measured one, and in 44 magnetic insulators of 3d metals it missed by 0.7 eV on average.", "The remaining notes are on the crystal's structure and ground state.", "r²SCAN+U+rVV10 can choose the wrong magnetic order, or give one to a crystal that really has none."], "caution": "Some of these results are doubtful; see the notes after them.", "values": {"refractive_index_at_long_wavelengths": 2.01, "electronic_permittivity": 4.03, "refractive_index_at_589_nm": 2.0, "refractive_index_at_589_nm_by_polarisation": {"at 28° from a": 1.83, "at 47° from c": 2.01, "at 39° from b": 2.17}, "birefringence_at_long_wavelengths": 0.164, "birefringence_at_589_nm": 0.344, "abbe_number": null, "onset_of_direct_absorption_at_1_per_μm_eV": 1.67, "onset_above_band_gap_eV": 0.17, "onset_of_direct_absorption_at_10_per_μm_eV": 3.69, "direct_absorption_at_589_nm_per_μm": 2.5, "efficiency_of_an_ideal_solar_cell_0.5_μm_thick_by_direct_absorption_percent": 23.7}, "structure": {"cell": {"a": 6.168, "b": 6.381, "c": 8.129, "alpha": 69.62, "beta": 90, "gamma": 80}, "sites": [["Li", "2i", 0.4614, 0.3384, 0.1864], ["Pb", "1a", 0, 0, 0], ["Mo", "1b", 0, 0, 0.5], ["Cl", "2i", 0.0822, 0.271, 0.2162], ["Cl", "2i", 0.1327, 0.2226, 0.6456], ["Cl", "2i", 0.3564, 0.7783, 0.5271], ["Cl", "2i", 0.4297, 0.7313, 0.068]], "relaxed_in": "r²SCAN+U+rVV10 (U = 2.7 eV on Mo)", "starting_structure": "a calculated one from the Alexandria database"}, "ground_state": {"method": "r²SCAN+U+rVV10", "program": "dft", "energy_above_hull_meV_per_atom": 51, "magnetic_order": "antiferromagnetic"}, "notes_on_the_results": {"notes": ["Every transition is moved up by 0.50 eV, which makes the least direct gap 1.55 eV, as in HSE06. The band gap in HSE06 is 1.50 eV, and without phonons nothing is absorbed between the two.", "The transition across r²SCAN+U+rVV10's least direct gap is weak: its Kane energy 2|p|²/m is 0.03 eV, as a mean over polarisations. No transition at that point up to 3.0 eV higher has a mean Kane energy of 1 eV.", "Some polarisation reaches 1 per μm at 1.56 eV, and at 2.94 eV all of them do, a spread of 1.39 eV. The first polarisation lies at 22° from b and the last at 51° from c, 72° apart. In between, the strongest absorption falls back to 1.4 per μm, at 2.26 eV.", "Up to 9 eV, the mean ε₂, smoothed by 0.1 eV, has 6 peaks, of which the lowest in energy and the most prominent are 0.53 at 2.0 eV, 1.7 at 3.8 eV, 5.3 at 6.4 eV and 4.9 at 7.0 eV.", "Light of 589 nm lies above the direct gap, so the index there is the real part of a complex one, which we haven't tested and which can change fast with the wavelength. The mean index rises by 0.1021 from 656 to 486 nm, for an Abbe number of 9.9, which doesn't count, since the crystal absorbs at or near those wavelengths.", "Sunlight (AM1.5G) offers 28.9 mA/cm² above the band gap of 1.50 eV, of which a film 500 nm thick on a mirror, with no reflection at its front, absorbs 21.5. With only the radiative loss of a perfect absorber with that gap, a film's efficiency would be 23.7%.", "The remaining notes are on the crystal's structure and ground state.", "The gap in r²SCAN+U+rVV10 may be too narrow, but a U on Mo or W can also open a gap in a crystal that is really a metal."]}, "run_times": {"this_property": ["HSE06 single point with band energies, 2 runs (24 atoms, 12 k-points, bands at 8 k-points, spin-polarised): 95 s to 2.3 min each on 16 vCPUs (Intel Xeon).", "PBEsol+U single point, 2 runs (24 atoms, 9 k-points, spin-polarised): 10 to 14 s each on 4 vCPUs (Intel Xeon).", "PBEsol+U search for the lowest filling of the orbitals (24 atoms, 9 k-points, spin-polarised, light settings): 73 s on 4 vCPUs (Intel Xeon).", "r²SCAN+U+rVV10 single point with independent-particle optics (24 atoms, 72 k-points, 36-point k-mesh for the optics, 208 bands, k·p interpolation between the k-points, spin-polarised): 1.8 min on 16 vCPUs (Intel Xeon).", "r²SCAN+U+rVV10 single point with independent-particle optics (24 atoms, 72 k-points, 1 k-point for the optics, 46 empty bands, spin-polarised): 2.3 min on 16 vCPUs (Intel Xeon).", "Together these used 2.2 vCPU-hours."]}}